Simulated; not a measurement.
{"formula": "Ce2GdPt3Pb3", "space_group": "Amm2", "property": "Mössbauer parameters", "of": {"nucleus": "155Gd"}, "method": {"name": "r²SCAN", "program": "dft", "known_error": "These runs use the DFT code's usual PAW data, as the ground state did."}, "notes": ["The parameters are for atoms at rest. Velocities are for the γ ray of 86.5 keV. The coupling is eQVzz, for the ground level's tabulated quadrupole moment Q of +1270 mb (Stone, IAEA, INDC(NDS)-0833, 2021).", "The isomer shift is against a source in SmPd₃, from the density at the nucleus by a straight line that is fitted to the measured shifts of 17 sites. Thirteen of those sites are in closely related silicides, and none is in an oxide. In our tests on three metals, Vzz was 0.4 to 1.6 times the measured one.", "Spin–orbit coupling is left out, which can move the gradients at and beside Ce, Gd, Pt and Pb. In our tests it moved some heavy elements' by next to nothing, and Bi's in Bi₂Se₃ by over half.", "The gradients are those of the magnetic state, whose order, uneven filling of the orbitals or slight distortion can give a site a gradient or an asymmetry that the structure's symmetry forbids.", "The remaining notes are on the crystal's structure and ground state.", "r²SCAN leaves the 4f electron of trivalent Ce at the Fermi level, which can make an insulator a metal. A partly filled 4f shell has several states in r²SCAN, and a calculation can end in one that is up to 0.1 eV per atom above the lowest.", "r²SCAN can give a metal moments that are too large, or that the real one lacks, and can choose the wrong order."], "caution": "The crystal's structure or ground state is in some doubt; see the notes after the results.", "structure": {"cell": {"a": 4.141, "b": 13.409, "c": 7.753}, "sites": [["Ce", "4d", 0, 0.2048, 0], ["Gd", "2a", 0, 0, 0.3884], ["Pt", "2a", 0, 0, 0.7909], ["Pt", "4e", 0.5, 0.1647, 0.2951], ["Pb", "2b", 0.5, 0, 0.0529], ["Pb", "4e", 0.5, 0.128, 0.665]], "relaxed_in": "r²SCAN", "starting_structure": "a calculated one from the Open Quantum Materials Database"}, "values": {"sites": {"Gd": {"isomer_shift_mm_per_s": 0.42, "quadrupole_coupling_mm_per_s": 1.96, "Vzz_1e21_V_per_m2": 4.45, "asymmetry": 0.51, "Vzz_axis": "along c (towards a neighbouring Pt)"}}}, "ground_state": {"method": "r²SCAN", "program": "dft", "energy_above_hull_meV_per_atom": 4, "magnetic_order": "ferromagnetic", "kind_of_order_is_decided_in_this_method": false}, "notes_on_the_results": {"notes": ["No hyperfine field is given, since in our tests at Eu and Gd its contact part was 3 to 8 times the whole measured field.", "The remaining notes are on the crystal's structure and ground state.", "The magnetic order is undecided, since the lowest states are too close to rank with confidence.", "We don't give the band gap with spin–orbit coupling, which is in doubt."]}, "run_times": {"this_property": ["r²SCAN single point with electric field gradients (9 atoms, 1,920 k-points, spin-polarised): 7.7 min on 16 vCPUs (Intel Xeon).", "r²SCAN single point with electric field gradients on a coarser k-mesh as a check (9 atoms, 864 k-points, spin-polarised): 2.3 min on 16 vCPUs (Intel Xeon).", "Together these used 2.6 vCPU-hours."]}}